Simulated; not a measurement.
{"formula": "Mn2Co2Ni2InGa", "space_group": "P-4m2", "property": "magnetocrystalline anisotropy and orbital moments", "method": {"name": "r²SCAN with spin–orbit coupling, in the projected form, by second variation, summed by tetrahedra, without the spins' canting", "program": "dft", "known_error": "On 20 ferromagnetic metals in our tests, given their measured structures and orders, it had the measured easy direction for 16 and the anisotropy constant within a factor of two for 10, but another order can reverse its sign. r²SCAN has no unique form for spins that can tilt. On 60 random magnets with small cells, in the DFT code but with smearing, older PAW data and coarser k-meshes, the spin–orbit part in its multicollinear form, which we trust less, differed from the projected form's by a median of 21%, and had the other sign for 6."}, "notes": ["The anisotropy is for 0 K, and includes the dipolar energy. We haven't tested the orbital moments against measurements.", "An element's sites are numbered as they come in the structure.", "The remaining notes are on the crystal's structure and ground state.", "r²SCAN puts the magnetic metals Cr, Fe and Co too low in energy beside many of their compounds, so one that has been made can seem unstable, most of all where that element is among its competing phases.", "r²SCAN can give a metal moments that are too large, or that the real one lacks, and can choose the wrong order."], "caution": "Some of these results are doubtful; see the notes after them.", "values": {"anisotropy_constant_MJ_per_m3": -0.011, "anisotropy_energy_meV_per_magnetic_atom": -0.0011, "easy_plane_at_right_angles_to": "c", "direction_is_clear_of_the_k_point_error": false, "spin_magnetisation_T": 1.18, "orbital_moments_μB": {"spins along c": {"Mn1": 0.017, "Mn2": 0.016, "Co": 0.044, "Ni": 0.023}, "spins along a": {"Mn1": 0.016, "Mn2": 0.016, "Co": 0.044, "Ni": 0.023}}}, "structure": {"cell": {"a": 4.138, "c": 5.929}, "sites": [["Mn", "1a", 0, 0, 0], ["Mn", "1c", 0.5, 0.5, 0.5], ["Co", "2g", 0, 0.5, 0.2655], ["Ni", "2g", 0, 0.5, 0.7345], ["In", "1b", 0.5, 0.5, 0], ["Ga", "1d", 0, 0, 0.5]], "relaxed_in": "r²SCAN", "starting_structure": "a calculated one from the Open Quantum Materials Database"}, "ground_state": {"method": "r²SCAN", "program": "dft", "energy_above_hull_meV_per_atom": 41, "magnetic_order": "ferromagnetic"}, "notes_on_the_results": {"notes": ["Spin–orbit coupling is added to the collinear state by second variation. In r²SCAN the spin moments within atomic spheres are Mn1 3.62, Mn2 3.38, Co 1.36, Ni 0.52, In −0.06, Ga −0.07 μB. The magnetic atoms are taken to be those of Mn1, Mn2, Co and Ni.", "The spins come out lying in the plane at right angles to c. Along c they cost 0.0011 meV per magnetic atom more, so K = −0.0105 MJ/m³, to within about 0.0061 from the k-points and how they are summed. K is too near its error, so which direction is easier isn't settled.", "In meV per magnetic atom, the energy along a less that along c is made of −0.0012 from spin–orbit coupling in second variation with smearing, −0.0001 from removing the smearing and +0.0002 from the dipolar fields between the atoms (without a sample's shape). Half the change in each element's spin–orbit energy is Mn +0.0010, Co +0.0008, Ni +0.0001, In −0.0035, Ga +0.0005. That splits what two elements cause together equally between them, and would add up to the first part if second order were exact.", "Orbital moments are means over a site's atoms, projected on orthogonalised (Löwdin) atomic orbitals, in second variation, and positive where parallel to the atom's spin.", "The anisotropy field 2|K|/M would be 0.0224 T, but no field, magnetic hardness or energy product is given as a value, since K's sign isn't settled.", "The dipolar part is summed over the spin density of the run without spin–orbit coupling. It leaves out each atom's field on itself, taking an atom to be all the points that lie nearest to it. With touching spheres as the atoms, it would be +0.0003 meV per magnetic atom, in place of +0.0002.", "In its projected form, r²SCAN sees the spin density only along the direction that is being tested, so a tilt of the spins away from that direction has no exchange field. Symmetry lets the spins cant when they lie along some of these directions. The projected form leaves out the energy of that canting, which can exceed the whole anisotropy, and reverse its sign.", "The finest k-mesh has 4,536 points. The directions' energies are summed on it by tetrahedra, which have no smearing but converge more slowly with the k-mesh. The density, the spin and orbital moments and the elements' shares have a Gaussian smearing of 0.1 eV. The PAW data and the cutoff, of 561 eV, are the defaults of the DFT code."]}, "run_times": {"this_property": ["r²SCAN single point (8 atoms, 567 k-points, spin-polarised): 34 s on 4 vCPUs (Intel Xeon).", "NumPy and SciPy, dipolar sum over the spin density: 4 s on 4 vCPUs (Intel Xeon).", "r²SCAN single point with force-theorem magnetic anisotropy, continued from the converged state (8 atoms, 567 k-points, 4,536-point k-mesh for the non-self-consistent bands, spin-polarised): 5.8 min on 4 vCPUs (Intel Xeon).", "Together these used 26 vCPU-minutes."]}}